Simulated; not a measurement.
{"formula": "YFeGa5", "space_group": "P4/mmm", "property": "altermagnetism and spin splitting", "method": {"name": "r²SCAN", "program": "dft", "known_error": "Its classing of a given order agreed with a second analysis for all 137 antiferromagnets in our tests, so it is as sure as the calculated order and structure."}, "notes": ["In the calculated order, spins are opposed in all of the Fe–Fe pairs at 4.23 Å and in none at 5.98 Å. The real crystal's pattern can be another.", "The remaining notes are on the crystal's structure and ground state.", "r²SCAN puts the magnetic metals Cr, Fe and Co too low in energy beside many of their compounds, so one that has been made can seem unstable, most of all where that element is among its competing phases.", "r²SCAN can give a metal moments that are too large, or that the real one lacks, and can choose the wrong order."], "values": {"is_altermagnet": false, "largest_spin_moment_within_a_sphere_μB": 2.08}, "structure": {"cell": {"a": 4.226, "c": 6.84}, "sites": [["Y", "1a", 0, 0, 0], ["Fe", "1b", 0, 0, 0.5], ["Ga", "1c", 0.5, 0.5, 0], ["Ga", "4i", 0, 0.5, 0.3106]], "relaxed_in": "r²SCAN", "starting_structure": "a calculated one from the Alexandria database"}, "ground_state": {"method": "r²SCAN", "program": "dft", "energy_above_hull_meV_per_atom": 8, "magnetic_order": "antiferromagnetic"}, "notes_on_the_results": {"notes": ["It isn't an altermagnet, since a translation takes one spin's atoms to the other's, which makes the two spins' bands the same at every k-point. None of the orders that were searched is one."]}}